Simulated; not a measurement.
{"formula": "BaSrMnS3", "space_group": "Pnma", "property": "magnetic ground state among collinear orders", "method": {"name": "r²SCAN+rVV10", "program": "dft", "known_error": "On insulators without a U in our tests, it told rightly whether a magnet has a net moment or is an antiferromagnet in 124 of 135, missed measured ordered moments by 0.4 μB on average, and gave an order to 9 of 22 that really have none. Its competing phases and elements may have used any of our builds. Put on one zero, their energies agreed within 0.13 meV per atom in nine of ten, but about one magnetic run in fifty ended in another state."}, "notes": ["The moments are spins alone, and a site's is that within a sphere whose radius is about 0.4 of its atom's shortest bond.", "A label such as S1 counts that element's sites, in the structure's order.", "Without a U, the gap in r²SCAN+rVV10 of a compound with moments on an open d shell can be several times too narrow."], "caution": "Some of these results are doubtful; see the notes after them.", "structure": {"cell": {"a": 8.711, "b": 4.268, "c": 16.309}, "sites": [["Ba", "4c", 0.0788, 0.25, 0.208], ["Sr", "4c", 0.2482, 0.25, 0.9559], ["Mn", "4c", 0.1234, 0.25, 0.6298], ["S", "4c", 0.1847, 0.25, 0.7741], ["S", "4c", 0.3671, 0.25, 0.5629], ["S", "4c", 0.4999, 0.25, 0.0978]], "relaxed_in": "r²SCAN+rVV10", "starting_structure": "a calculated one from the Open Quantum Materials Database"}, "values": {"magnetic_order": "antiferromagnetic", "kind_of_order_is_decided_in_this_method": true, "net_moment_μB_per_formula_unit": 0.0, "site_moments_μB": {"Mn": [4.08, -4.08], "S1": [0.04, -0.04], "S2": [0.05, -0.05]}, "list_of_orders": [{"order": "the ground state's order (spins opposed in all of the Mn–Mn pairs at 4.28 Å, half at 5.23 Å and none at 5.85 Å)", "energy_meV_per_magnetic_atom": -54}, {"order": "spins opposed in all of the Mn–Mn pairs at 4.28 Å, half at 5.23 Å and half at 5.85 Å", "energy_meV_per_magnetic_atom": -54}, {"order": "spins opposed in all of the Mn–Mn pairs at 4.28 Å, half at 5.23 Å and all at 5.85 Å", "energy_meV_per_magnetic_atom": -53}, {"order": "spins opposed in none of the Mn–Mn pairs at 4.28 Å, all at 5.23 Å and all at 5.85 Å", "energy_meV_per_magnetic_atom": -15.1}, {"order": "parallel spins", "energy_meV_per_magnetic_atom": 0}]}, "ground_state": {"method": "r²SCAN+rVV10", "program": "dft", "energy_above_hull_meV_per_atom": 29}, "notes_on_the_results": {"notes": ["By their coarse meshes of k-points, the list's energies can be several meV off.", "Spins are opposed in all of the Mn–Mn pairs at 4.27 Å and in half at 5.20 Å. The spins form (010) layers 2.1 Å apart, two up and two down.", "This is the lowest state found from ten collinear starts. The list's distances and energies, per Mn, are from rougher runs with fewer k-points, on the structure relaxed from parallel spins. With the two compared states relaxed and with the full k-points, this state lies 58 meV per Mn below parallel spins. The list leaves out further states, from −12.7 up."]}}